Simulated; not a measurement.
{"formula": "K2FeGeO4", "space_group": "I-4", "property": "band gap", "method": {"name": "HSE06, without phonons or spin–orbit coupling", "program": "dft", "known_error": "In our tests on 44 magnetic insulators of 3d metals, HSE06 missed the measured gap, mostly an edge of absorption, by 0.7 eV on average, and was usually too wide."}, "notes": ["Whether the gap is direct is judged in the zone of the magnetic cell, which is 4 times as large as the crystal's primitive cell and folds its bands.", "Excitations within a partly filled d shell can absorb light far below this gap.", "The remaining notes are on the crystal's structure and ground state.", "r²SCAN+U can choose the wrong magnetic order, or give one to a crystal that really has none."], "caution": "The crystal's structure or ground state is in some doubt; see the notes after the results.", "structure": {"cell": {"a": 5.886, "c": 7.015}, "sites": [["K", "2a", 0, 0, 0], ["K", "2c", 0, 0.5, 0.25], ["Fe", "2b", 0, 0, 0.5], ["Ge", "2d", 0, 0.5, 0.75], ["O", "8g", 0.1277, 0.2866, 0.6094]], "relaxed_in": "r²SCAN+U (U = 2.5 eV on Fe)", "starting_structure": "a calculated one from the Alexandria database"}, "values": {"band_gap_eV": 2.81, "gap_type": "indirect, but nearly direct", "least_direct_gap_eV": 2.82, "sizes_of_the_largest_moments_within_atomic_spheres_μB": {"Fe": 3.37}}, "ground_state": {"method": "r²SCAN+U", "program": "dft", "energy_above_hull_meV_per_atom": 0, "band_gap_eV": 2.24, "magnetic_order": "antiferromagnetic"}, "notes_on_the_results": {"notes": ["The remaining notes are on the crystal's structure and ground state.", "The lowest calculated mixture of competing phases rests on the fitted energy of Fe, with which that metal's compounds are usually off by 0.1 eV for each of its atoms, and seldom by over 0.3. Alloys and other metal-rich compounds of Fe are left out in r²SCAN+U, and one of them might lower the mixture."]}, "run_times": {"this_property": ["HSE06 single point with band energies (32 atoms, 16 k-points, bands at 2 k-points, spin-polarised): 2.0 min on 16 vCPUs (Intel Xeon)."]}}